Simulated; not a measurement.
{"formula": "Si2ON2", "space_group": "Cmc2_1", "property": "relaxed structure and ground state", "method": {"name": "r²SCAN", "program": "VASP 6.6.1", "in_general": "The crystal is relaxed with density functional theory in VASP, a plane-wave PAW code, using r²SCAN, a meta-GGA functional, with spin. DFT starts from a learned potential's guess (PET-MAD or PET-OMat) where that lies near the starting structure, and from the starting structure too where the guess goes far. A few collinear magnetic orders are tried wherever a moment survives, and the relaxation keeps the starting symmetry unless such an order lowers it. All this is at 0 K, for perfectly ordered crystals, without zero-point energy, spin–orbit coupling, a Hubbard U or long-range dispersion forces. VASP gives the energies, forces and stresses, and our own optimiser moves the atoms and the cell, with the stress corrected for the finite cutoff."}, "structure": {"cell": {"a": 8.882, "b": 5.499, "c": 4.854}, "sites": [["Si", "8b", 0.1768, 0.1507, 0], ["O", "4a", 0, 0.2115, 0.0519], ["N", "8b", 0.2182, 0.1242, 0.6551]], "relaxed_in": "r²SCAN", "starting_structure": "a measured one from the Crystallography Open Database", "before_relaxation": {"space_group": "Cmc2_1", "cell": {"a": 8.872, "b": 5.492, "c": 4.849}, "sites": [["Si", "8b", 0.1768, 0.1511, 0], ["O", "4a", 0, 0.2127, 0.0515], ["N", "8b", 0.219, 0.1229, 0.6548]]}}, "values": {"volume_Å3_per_atom": 11.85, "density_g_per_cm3": 2.81, "formation_energy_eV_per_atom": -1.826, "cohesive_energy_eV_per_atom": 6.17, "band_gap_eV": 5.64, "least_direct_gap_eV": 5.64, "magnetic_order": "none"}, "measured": ["Measured at an unlisted temperature: a = 8.872 Å, b = 5.492 Å and c = 4.849 Å (Sjöberg et al., Acta Crystallographica C, 1991; COD 2000185). The relaxed volume is 0.3% larger. In the measured cell, the relaxed fractional coordinates put every atom within 0.01 Å of its measured place."], "notes_on_the_results": {"notes": ["Relaxed Si₂ON₂: space group Cmc2_1, 10 atoms in the primitive cell, 11.85 Å³ per atom, 2.81 g/cm³", "Neighbours: Si has 1 O at 1.62 Å and 3 N (2 at 1.72 and 1 at 1.73 Å) [SiON₃ tetrahedron]. O has 2 Si at 1.62 Å (150° apart). N has 3 Si (2 at 1.72 and 1 at 1.73 Å). The shortest Si–Si distance is 2.94 Å.", "Formation energy: −1.826 eV per atom, from Si (space group Fd-3m), O₂ molecules and N₂ molecules.", "Magnetism: no moments survive from a start with parallel spins.", "Band gap (r²SCAN): 5.64 eV, direct, at Γ."]}, "run_times": {"this_calculation": ["VASP, r²SCAN single point, 2 runs (10 atoms): 70 s (48 k-points, spin-polarised, light settings) and 71 s (180 k-points) on 4 vCPUs (AMD EPYC).", "The learned potential PET-OMat, finite-difference Hessian to precondition DFT's relaxation (10 atoms): 9 s on 4 vCPUs (AMD EPYC).", "VASP, r²SCAN relaxation (10 atoms, 48 k-points, 3 steps): 1.7 min on 4 vCPUs (AMD EPYC).", "VASP, r²SCAN single point with band energies (10 atoms, 72 k-points, bands at 104 k-points): 3.9 min on 4 vCPUs (AMD EPYC).", "Together these used 32 vCPU-minutes."]}}